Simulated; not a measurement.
{"formula": "SrV4O9", "space_group": "P4/n", "property": "surface energy and band edges", "of": {"face": "(0 0 1)", "termination": "Sr, with 4 O at 1.21 Å and 4 V at 2.79 Å beneath it as cut"}, "method": {"name": "r²SCAN+U (U = 1 eV on V) on a slab, with HSE06 for the band edges that are marked so", "program": "dft", "known_error": "Magnets with a gap are untested, and on ten faces of other crystals ionisation energies were on average 0.8 eV too low in r²SCAN and 0.4 eV off in HSE06, and up to 1.7 and 1.1 too low. No slab in those tests had a U."}, "notes": ["The slab was started in the crystal's magnetic order, and no other was tried at the face.", "The band edges are the crystal's own, and leave out the face's states in the gap.", "The moments are sizes, for each element's outermost atoms, however deep those lie. Each is within a sphere whose radius is about 0.4 of its atom's shortest bond, so a change in that bond at the face changes the value by that alone.", "The cut isn't flat, but goes round some atoms.", "The cut breaks 11.5 Sr–O (2.60 Å) bonds per nm², for the two new faces together.", "In the slab's middle, the orbitals that have a U started from the crystal's own filling. Near its faces they went on from a thinner slab's, which had started from that too. The free atoms were slightly shaken. The outer ions' other fillings weren't searched, and one may lie lower.", "The slab is bare and stoichiometric. A learned potential (PET-OMat) chose its cut and starting positions, from which r²SCAN+U relaxed it, with its middle held. A reconstruction may have been missed.", "The remaining notes are on the crystal's structure and ground state.", "r²SCAN+U can choose the wrong magnetic order, or give one to a crystal that really has none.", "A U can give moments to a compound with one d electron that really has none, as it does the metal SrVO₃, and VO₂, whose ions really pair."], "caution": "Some of these results are doubtful; see the notes after them.", "structure": {"origin_choice": 2, "cell": {"a": 8.353, "c": 5.32}, "sites": [["Sr", "2c", 0.25, 0.25, 0.3542], ["V", "8g", 0.0374, 0.6588, 0.1208], ["O", "2a", 0.25, 0.75, 0], ["O", "8g", 0.0069, 0.6736, 0.4181], ["O", "8g", 0.042, 0.1426, 0.031]], "relaxed_in": "r²SCAN+U (U = 1 eV on V)", "starting_structure": "a measured one from the Crystallography Open Database", "slab": {"atoms": 84, "thickness_A": 16.0, "surface_cell": {"a": 8.35, "b": 8.35, "gamma": 90.0}}}, "values": {"surface_energy_J_per_m2": 0.49, "ionisation_energy_eV": 3.65, "electron_affinity_eV": 1.3, "ionisation_energy_hse06_eV": 4.71, "electron_affinity_hse06_eV": 0.72, "gap_at_face_eV": 1.98, "empty_surface_states_below_conduction_bottom_eV": 0.36, "tensile_surface_stress_averaged_over_directions_N_per_m": 0.1, "outer_atoms_move_out_from_slab_middle_A": {"Sr": -0.35}, "moment_within_spheres_of_topmost_atoms_μB": {"V": 0.71}, "their_moment_within_spheres_in_the_crystal_μB": {"V": 0.7}}, "ground_state": {"method": "r²SCAN+U", "program": "dft", "energy_above_hull_meV_per_atom": 17, "magnetic_order": "antiferromagnetic"}, "notes_on_the_results": {"notes": ["In HSE06 the crystal and the slab may have their open shells in different states, so its band edges are less sure."]}, "run_times": {"this_property": ["The learned potential PET-OMat, first guess at the structure, which DFT may not use (28 atoms): 10 s on 4 vCPUs (AMD EPYC).", "The learned potential PET-OMat, screening and relaxations of candidate slabs, 4 runs: from 2.3 min (at most 96 atoms, 1 face) to 10 min (at most 200 atoms, 5 faces) on 16 vCPUs, summing to 21 min.", "r²SCAN+U relaxation in a fixed cell, 8 runs (spin-polarised): from 2.0 min (28 atoms, 36 k-points, 6 steps) to 24 min (84 atoms, 4 k-points, cell with vacuum, 10 steps) on 16 vCPUs (AMD EPYC), summing to 74 min.", "r²SCAN+U relaxation in a fixed cell (140 atoms, 4 k-points, spin-polarised, cell with vacuum, 8 steps): 38 min on 32 vCPUs (AMD EPYC).", "r²SCAN+U single point, 11 runs (spin-polarised): from 13 s (28 atoms, 36 k-points) to 12 min (84 atoms, 9 k-points, cell with vacuum) on 16 vCPUs, summing to 44 min.", "r²SCAN+U single point (140 atoms, 9 k-points, spin-polarised, cell with vacuum): 21 min on 32 vCPUs (AMD EPYC).", "r²SCAN+U single point with band energies, 3 runs (spin-polarised, cell with vacuum): from 13 min (84 atoms, 9 k-points, bands at 20 k-points) to 34 min (140 atoms, 9 k-points, bands at 14 k-points) on 32 vCPUs, summing to 67 min.", "r²SCAN+U single point with band energies (28 atoms, 36 k-points, bands at 1 k-point, spin-polarised): 34 s on 16 vCPUs (Intel Xeon).", "HSE06 single point with band energies (28 atoms, 36 k-points, bands at 2 k-points, spin-polarised): 7.7 min on 16 vCPUs (AMD EPYC).", "HSE06 single point, 2 runs (56 atoms, spin-polarised, cell with vacuum): 62 min (4 k-points) and 85 min (6 k-points) on 16 vCPUs (AMD EPYC).", "HSE06 single point, unfinished (84 atoms, 4 k-points, spin-polarised, cell with vacuum): 5.0 h on 32 vCPUs (AMD EPYC).", "Together these used 305 vCPU-hours.", "These runs were for 3 cuts of its faces together."]}}